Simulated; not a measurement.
{"formula": "CrF5", "space_group": "Pbcm", "property": "altermagnetism and spin splitting", "method": {"name": "r²SCAN+U+rVV10 (U = 1 eV on Cr)", "program": "dft", "known_error": "Its classing of a given order agreed with a second analysis for all 137 antiferromagnets in our tests, so it is as sure as the calculated order and structure."}, "notes": ["The remaining notes are on the crystal's structure and ground state.", "In our tests on five chlorides and bromides, the gap in r²SCAN with a U was up to 1.5 eV too narrow. We have tested no fluoride, whose gap may be several eV too narrow.", "r²SCAN+U+rVV10 can choose the wrong magnetic order, or give one to a crystal that really has none."], "values": {"is_altermagnet": false, "largest_spin_moment_within_a_sphere_μB": 0.84, "best_other_order_less_best_altermagnet_meV_per_magnetic_atom": -0.6}, "structure": {"cell": {"a": 7.473, "b": 7.51, "c": 5.499}, "sites": [["Cr", "4d", 0.2409, 0.0886, 0.25], ["F", "4c", 0.1511, 0.25, 0], ["F", "4d", 0.0243, 0.0217, 0.25], ["F", "4d", 0.4196, 0.2277, 0.25], ["F", "8e", 0.3141, 0.5506, 0.5253]], "relaxed_in": "r²SCAN+U+rVV10 (U = 1 eV on Cr)", "starting_structure": "a calculated one from the Materials Project"}, "ground_state": {"method": "r²SCAN+U+rVV10", "program": "dft", "energy_above_hull_meV_per_atom": 0, "magnetic_order": "antiferromagnetic"}, "notes_on_the_results": {"notes": ["In the calculated order, spins are opposed in all of the Cr–Cr pairs at 3.67 Å and in all at 4.72 Å. The real crystal's pattern can be another.", "It isn't an altermagnet, since an inversion takes one spin's atoms to the other's, which makes the two spins' bands the same at every k-point. Of the orders that were searched, the best altermagnet lies 0.6 meV per Cr higher. That compares the best order of each sort on the structure and k-points of the search's rougher runs, and so leaves out what each gains by relaxing."]}}